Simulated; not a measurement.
{"formula": "Cs3RbRu2O8", "space_group": "P-3m1", "property": "altermagnetism and spin splitting", "method": {"name": "r²SCAN", "program": "dft", "known_error": "Its classing of a given order agreed with a second analysis for all 137 antiferromagnets in our tests, so it is as sure as the calculated order and structure."}, "notes": ["These values belong to the calculated collinear order, which may well not be the real one, and another order would have others.", "The remaining notes are on the crystal's structure and ground state.", "r²SCAN can choose the wrong magnetic order, or give one to a crystal that really has none."], "caution": "The crystal's structure or ground state is in some doubt; see the notes after the results.", "structure": {"cell": {"a": 6.5, "c": 8.474}, "sites": [["Cs", "1a", 0, 0, 0], ["Cs", "2d", "1/3", "2/3", 0.3394], ["Rb", "1b", 0, 0, 0.5], ["Ru", "2d", "1/3", "2/3", 0.793], ["O", "2d", "1/3", "2/3", 0.9991], ["O", "6i", 0.1874, 0.8126, 0.712]], "relaxed_in": "r²SCAN", "starting_structure": "a calculated one from the Alexandria database"}, "values": {"is_altermagnet": false, "largest_spin_moment_within_a_sphere_μB": 0.79}, "ground_state": {"method": "r²SCAN", "program": "dft", "energy_above_hull_meV_per_atom": 3, "magnetic_order": "antiferromagnetic"}, "notes_on_the_results": {"notes": ["In the calculated order, spins are opposed in 2/3 of the Ru–Ru pairs at 5.14 Å and in 1/3 at 6.22 Å. The real crystal's pattern can be another.", "It isn't an altermagnet, since a translation takes one spin's atoms to the other's, which makes the two spins' bands the same at every k-point. None of the orders that were searched is one.", "The remaining notes are on the crystal's structure and ground state.", "Without a U, the gap in r²SCAN of a compound with moments on an open d shell can be several times too narrow.", "The ground state leaves out spin–orbit coupling, which is strong on Ru, and can change or remove the moments, and with them the order and any gap."]}}